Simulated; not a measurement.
{"material": "amorphous HfO₂", "defect": "interstitial B", "method": "These results are calculated by density functional theory, in the hybrid HSE06 unless a key names another functional. The film is modelled by 6 periodic cells, with no surface, which were chosen from 12 for a low energy and a wide gap. First the learned potential PET-MAD-S 1.6 quenched them from the melt at about 70 K/ps, with springs to keep hot anions from pairing. r²SCAN then aged each by keeping whichever of over 100 local disturbances lowered it, and r²SCAN+rVV10 relaxed it to zero stress. Plain r²SCAN then relaxed its atoms once more. Each site is a random hollow of a cell. The film only relaxes about the defect, and isn't melted or annealed with it, so an impurity that was there during growth may be bonded otherwise. The search can move the defect by a bond or more, and to another place at each charge. Our plane-wave PAW DFT code relaxed each charge at fixed volume and spin, first in r²SCAN (500 eV) from distorted starts and from the neighbouring charges' structures, and then in HSE06 (450 eV) from the best of those, at Γ. Spin–orbit coupling and zero-point motion are left out. Charged cells have Kumagai and Oba's correction, and vertical levels that of Gake et al., both in our own code, with the film's dielectric constants from perturbation theory in r²SCAN, at Γ in one to three of its cells.", "known_error": "In our tests, mostly on vacancies, H and main-group guests in oxides and nitrides, a site's thermodynamic level in HSE06 moved by 0.05 eV in VASP at the same structures (root mean square), by 0.2 in a cell four times as large, and by 0.2 with 60% more starts, which moved a mean of six sites by 0.1. Most hardly moved, and a few by 1 eV or more. Those starts moved HSE06's vertical levels by 0.4 eV, and formation energies in both HSE06 and r²SCAN by 0.2, apart from two sites in Si₃N₄. Where we compared them, HSE06's gaps of such cells lay from about 1.5 eV under measured ones (SiO₂ and AlN) to about 1 over (Nb₂O₅), so whether a level near an edge is in a real film's gap isn't settled.", "check_against_measurements": "In HSE06, eleven vertical levels in amorphous oxides were 0.9 eV from measured absorption, photoemission and detrapping energies (root mean square), which misses our bar of 0.6, though an absorption also has the attraction that these leave out. The error in a change was 1.2 eV, against 2.1 for predicting none. HSE06's thermodynamic levels in two silicate glasses failed against redox potentials in melts: under 80% of pairs were in order, and changes were worse than predicting none. A melt compensates each charge and these cells don't, and the errors follow the defect's charge, by about 1 eV for each unit.", "definitions": "A level is the Fermi level at which two relaxed charges are equal in energy, whatever barrier lies between them. A vertical level keeps the atoms of its first charge, and has no attraction between electron and hole. Each method's edges are its own highest filled and lowest empty levels of the same cell with nothing added. They can be tail states, and they and the film's own traps can lie on the miscoordinated atoms that a fast quench leaves. U is the level at which a charge gains an electron less that at which it loses one. It is given only at sites where every carrier is on or beside the defect, and the spin on the B changes in both steps with no bond between anions made or broken, so its mean needn't be the difference of the mean levels. A carrier counts as spread if under about half of it lies in a sphere of 15 atoms' volume. So small a cell can't hold a shallow, hydrogen-like state. A state with no unpaired electron is spin-restricted. Each method has its own state of each charge, which is the lowest that it found, except that one with a spread carrier has to be 0.7 eV lower to count, and one with a carrier trapped elsewhere 0.5 eV. Charges that weren't tried can be lower, as the film itself can trap further carriers. A bond is any contact within 0.45 Å of the covalent radii's sum that no third atom bridges at over 80°. Formation energies have the Fermi level at the method's own valence edge, and exchange atoms with α-rhombohedral B. They leave out what the glass itself gained, where undoing the defect shows a gain. If the B held all the change, its formal valence would be the charge. An atom's spin or share is that in its Voronoi cell.", "charges_tried": ["+3", "+2", "+1"], "site": "4 of 6", "place_angstrom": [3.22, 6.64, 8.77], "the_host_cells_atoms_by_number_of_bonds_in_r2scan": {"Hf": {"5": 1, "6": 12, "7": 23}, "O": {"2": 1, "3": 48, "4": 23}}, "structure_before_relaxing_made_from_the_r2scan_host": {"lattice_angstrom": [[10.731, 0.354, -0.204], [0.352, 11.184, -0.263], [-0.196, -0.263, 11.079]], "positions_angstrom": {"Hf1": [8.15, 4.39, 10.36], "Hf2": [6.52, 8.17, 0.96], "Hf3": [5.05, 9.75, 4.28], "Hf4": [5.68, 4.62, 1.51], "Hf5": [9.13, 2.59, 6.93], "Hf6": [9.93, 0.0, 9.22], "Hf7": [9.82, 0.9, 3.98], "Hf8": [9.76, 9.43, 1.29], "Hf9": [4.0, 7.22, 2.78], "Hf10": [4.37, 0.43, 7.4], "Hf11": [1.1, 4.89, 3.71], "Hf12": [6.21, 9.71, 9.57], "Hf13": [2.88, 9.16, 7.96], "Hf14": [6.88, 1.65, 9.15], "Hf15": [8.8, 4.62, 2.67], "Hf16": [0.75, 5.02, 8.54], "Hf17": [2.84, 2.95, 1.49], "Hf18": [4.22, 3.53, 9.6], "Hf19": [8.93, 1.56, 1.19], "Hf20": [5.09, 0.73, 1.25], "Hf21": [7.72, 10.66, 6.11], "Hf22": [0.79, 6.07, 0.69], "Hf23": [3.02, 6.62, 5.92], "Hf24": [1.5, 8.84, 3.81], "Hf25": [3.48, 6.77, 10.52], "Hf26": [1.32, 0.41, 6.57], "Hf27": [8.81, 7.66, 9.38], "Hf28": [3.44, 3.35, 5.3], "Hf29": [8.58, 8.11, 4.08], "Hf30": [6.67, 1.88, 3.67], "Hf31": [6.2, 4.93, 4.94], "Hf32": [9.03, 5.56, 6.01], "Hf33": [1.25, 0.03, 1.23], "Hf34": [10.7, 8.42, 6.75], "Hf35": [1.67, 1.64, 9.66], "Hf36": [5.88, 6.75, 8.15], "O37": [5.63, 9.95, 0.49], "O38": [5.1, 6.67, 1.01], "O39": [7.47, 6.11, 9.5], "O40": [10.81, 1.42, 2.28], "O41": [2.19, 3.48, 8.79], "O42": [7.95, 0.95, 5.09], "O43": [9.07, 11.05, 2.36], "O44": [10.54, 1.93, 5.62], "O45": [8.76, 2.49, 3.21], "O46": [7.03, 6.04, 6.59], "O47": [2.13, 6.72, 3.82], "O48": [0.91, 9.97, 7.49], "O49": [4.83, 2.74, 2.04], "O50": [7.5, 5.55, 1.09], "O51": [7.88, 6.13, 4.14], "O52": [3.53, 10.28, 5.97], "O53": [2.49, 0.38, 8.3], "O54": [5.38, 7.78, 9.98], "O55": [5.5, 0.1, 5.78], "O56": [1.67, 4.58, 1.75], "O57": [1.22, 2.21, 0.44], "O58": [6.34, -0.13, 8.14], "O59": [2.55, 7.16, 1.2], "O60": [5.06, 2.26, 8.2], "O61": [8.18, 8.28, 2.1], "O62": [4.12, 7.58, 7.42], "O63": [6.98, 1.55, 1.65], "O64": [10.22, 4.3, 7.11], "O65": [2.44, 3.2, 3.6], "O66": [2.91, 1.73, 6.24], "O67": [9.73, 9.28, 8.5], "O68": [1.78, 5.71, 10.11], "O69": [10.23, 11.03, 0.0], "O70": [3.05, 0.75, 1.72], "O71": [9.72, 6.76, 7.74], "O72": [7.91, 3.78, 5.74], "O73": [10.1, 5.19, 10.02], "O74": [3.5, 1.85, 10.62], "O75": [8.49, 0.78, 7.7], "O76": [9.36, 9.54, 5.64], "O77": [4.84, 5.41, 3.28], "O78": [4.58, 10.01, 8.48], "O79": [1.73, 8.3, 5.84], "O80": [1.09, 10.66, 4.57], "O81": [3.34, 9.27, 3.18], "O82": [6.86, 3.97, 3.11], "O83": [3.91, 4.5, 0.41], "O84": [5.89, 0.49, 10.49], "O85": [5.64, 8.46, 2.71], "O86": [1.08, 9.51, 1.84], "O87": [5.39, 2.95, 4.89], "O88": [10.1, 4.61, 4.29], "O89": [6.19, 3.38, 10.49], "O90": [7.15, 8.39, 8.21], "O91": [10.33, 7.99, -0.09], "O92": [2.65, 8.36, 9.71], "O93": [4.42, 7.64, 4.81], "O94": [6.98, 9.12, 4.89], "O95": [10.78, 1.75, 8.21], "O96": [1.06, -0.29, 10.27], "O97": [4.49, 5.06, 6.08], "O98": [8.91, 12.51, 9.95], "O99": [8.02, 9.16, -0.31], "O100": [4.52, 5.47, 9.13], "O101": [-0.42, 8.39, 3.39], "O102": [1.52, 6.6, 7.56], "O103": [5.43, 0.21, 3.24], "O104": [2.0, 4.79, 5.6], "O105": [8.94, 3.34, 11.97], "O106": [10.29, 6.02, 2.15], "O107": [8.04, 3.32, 8.59], "O108": [10.03, 7.14, 5.25], "B109": [3.22, 6.64, 8.77]}}, "gap_in_hse06_ev": 5.55, "gap_in_r2scan_ev": 4.42, "levels": [{"charges": "+3/+2", "above_valence_edge_in_hse06_ev": 4.08, "below_conduction_edge_in_hse06_ev": 1.47, "above_valence_edge_in_r2scan_ev": 3.25}, {"charges": "+2/+1", "above_valence_edge_in_hse06_ev": 3.49, "below_conduction_edge_in_hse06_ev": 2.06, "above_valence_edge_in_r2scan_ev": 2.71}, {"charges": "+3/+1", "above_valence_edge_in_hse06_ev": 3.79, "below_conduction_edge_in_hse06_ev": 1.76, "above_valence_edge_in_r2scan_ev": 2.98}], "vertical_levels": [{"from_charge": "+2", "to_charge": "+3", "above_valence_edge_in_hse06_ev": 2.0, "below_conduction_edge_in_hse06_ev": 3.55}, {"from_charge": "+1", "to_charge": "+2", "above_valence_edge_in_hse06_ev": 1.04, "below_conduction_edge_in_hse06_ev": 4.51}], "u_by_charge_in_hse06_ev": {"+2": -0.6}, "states_in_hse06": [{"charge": "+3", "unpaired_electrons": 0, "lowest_of_the_charges_tried_at_fermi_levels": "below 3.79 eV", "formation_energy_in_r2scan_ev": -7.24, "correction_included_in_hse06_ev": 1.0, "bonds_of_the_added_B": "O at 1.33, O at 1.36, O at 1.38 Å", "other_minima": [{"uncorrected_energy_over_this_in_hse06_ev": 0.18, "unpaired_electrons": 0}], "unpaired_electrons_tried_in_either_method": [0], "starts": {"HSE06": 2, "r²SCAN": 14}, "largest_force_ev_per_angstrom": 0.019, "relaxed_positions_of_atoms_that_moved_over_0.15_angstrom": {"Hf3": [5.16, 9.97, 4.17], "Hf5": [8.93, 2.59, 6.79], "Hf13": [2.96, 9.23, 7.63], "Hf16": [0.52, 4.71, 8.56], "Hf23": [3.11, 6.48, 5.87], "Hf25": [3.72, 6.52, 10.68], "Hf26": [1.18, 0.55, 6.65], "Hf31": [5.98, 5.09, 4.86], "O38": [5.23, 6.67, 1.14], "O42": [8.02, 1.07, 5.18], "O52": [3.79, 10.12, 5.97], "O55": [5.57, 0.3, 5.75], "O64": [10.08, 4.27, 7.03], "O68": [1.73, 5.9, 9.95], "O72": [7.79, 3.82, 5.67], "O73": [10.18, 5.05, 10.07], "O77": [4.64, 5.21, 3.13], "O79": [1.77, 8.18, 5.96], "O81": [3.4, 9.12, 3.46], "O83": [3.93, 4.68, 0.25], "O87": [5.3, 3.01, 4.77], "O92": [2.52, 7.98, 9.36], "O93": [4.72, 6.98, 4.79], "O97": [4.4, 4.86, 6.2], "O102": [1.51, 6.46, 7.75], "B109": [1.89, 6.87, 8.99]}}, {"charge": "+2", "unpaired_electrons": 1, "carriers": "on or beside the defect", "formation_energy_in_r2scan_ev": -3.99, "correction_included_in_hse06_ev": 0.46, "bonds_of_the_added_B": "O at 1.39, O at 1.44, O at 1.45 Å", "atoms_with_most_spin": [{"atom": "B109", "spin": 0.43}, {"atom": "Hf34", "spin": 0.16, "from_the_added_atom_angstrom": 2.8, "bonds": "O at 2.07, O at 2.08, O at 2.14, O at 2.16, O at 2.16, O at 2.19, O at 2.60 Å"}], "unpaired_electrons_tried_in_either_method": [1], "starts": {"HSE06": 1, "r²SCAN": 29}, "largest_force_ev_per_angstrom": 0.023, "relaxed_positions_of_atoms_that_moved_over_0.15_angstrom": {"Hf3": [5.17, 9.95, 4.18], "Hf5": [8.95, 2.6, 6.81], "Hf13": [2.95, 9.21, 7.64], "Hf16": [0.57, 4.74, 8.57], "Hf23": [3.1, 6.44, 5.9], "Hf25": [3.66, 6.55, 10.61], "Hf26": [1.19, 0.54, 6.65], "Hf31": [5.98, 5.1, 4.84], "O42": [8.03, 1.06, 5.17], "O49": [4.79, 2.77, 1.89], "O52": [3.79, 10.12, 5.96], "O55": [5.59, 0.28, 5.76], "O62": [4.2, 7.56, 7.27], "O68": [1.57, 6.06, 9.94], "O73": [10.18, 5.02, 10.08], "O77": [4.62, 5.19, 3.1], "O79": [1.8, 8.19, 5.98], "O81": [3.4, 9.1, 3.46], "O83": [3.89, 4.66, 0.24], "O87": [5.32, 3.0, 4.76], "O92": [2.68, 7.97, 9.33], "O93": [4.72, 6.94, 4.77], "O97": [4.41, 4.83, 6.19], "O102": [1.7, 6.3, 7.68], "B109": [1.71, 7.06, 8.9]}}, {"charge": "+1", "unpaired_electrons": 0, "carriers": "on or beside the defect", "lowest_of_the_charges_tried_at_fermi_levels": "above 3.79 eV", "formation_energy_in_r2scan_ev": -1.28, "correction_included_in_hse06_ev": 0.15, "bonds_of_the_added_B": "O at 1.36, O at 1.45, Hf at 2.67 Å", "other_minima": [{"uncorrected_energy_over_this_in_hse06_ev": 0.14, "unpaired_electrons": 0}], "unpaired_electrons_tried_in_either_method": [0, 2], "starts": {"HSE06": 2, "r²SCAN": 41}, "largest_force_ev_per_angstrom": 0.012, "relaxed_positions_of_atoms_that_moved_over_0.15_angstrom": {"Hf3": [5.18, 9.92, 4.23], "Hf5": [8.98, 2.6, 6.83], "Hf13": [2.88, 9.17, 7.71], "Hf16": [0.62, 4.86, 8.5], "Hf23": [3.01, 6.36, 5.92], "Hf25": [3.66, 6.57, 10.62], "Hf26": [1.21, 0.53, 6.64], "Hf28": [3.44, 3.17, 5.13], "Hf30": [6.78, 1.96, 3.74], "Hf31": [5.97, 5.11, 4.86], "Hf34": [10.78, 8.35, 6.9], "O42": [8.06, 1.02, 5.18], "O49": [4.8, 2.75, 1.86], "O52": [3.79, 10.09, 6.0], "O55": [5.6, 0.24, 5.79], "O65": [2.35, 3.04, 3.44], "O66": [2.94, 1.58, 6.13], "O68": [1.55, 6.29, 9.83], "O77": [4.62, 5.16, 3.11], "O79": [1.84, 8.23, 5.96], "O81": [3.41, 9.09, 3.47], "O83": [3.89, 4.65, 0.24], "O93": [4.71, 6.93, 4.81], "O97": [4.39, 4.78, 6.17], "O102": [1.42, 6.12, 7.26], "O104": [2.04, 4.59, 5.39], "B109": [1.62, 7.59, 9.21]}}]}